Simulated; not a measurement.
{"molecule": "SiCp", "what": "The cross section and rate for the ionisation of (cyclopentadienyl)silicon by electrons, with its polarisability, in the gas", "formula": "C5H5Si", "ligands": {"Cp": "cyclopentadienyl"}, "about": "Each species is calculated as one molecule in vacuum, in its lowest form found. Molecules are chosen to fill series, and some have never been made.", "series": ["The ions of MCp, in the gas", "The ions of SiX, in the gas", "The ions of SiCpHₙ, in the gas", "The ions of SiCpMeₙ, in the gas", "The ions of SiCpFₙ, in the gas", "The ions of SiCpClₙ, in the gas"], "method": {"structure": "The lowest form found of the neutral, a doublet, from starts that the learned potential OrbMol-v2 proposed. It was relaxed in ωB97X-D3(BJ), in PySCF.", "cross_section": "The binary-encounter-Bethe (BEB) model of Kim and Rudd (Phys. Rev. A 50, 3954), a formula with no fitted constant, on the binding and kinetic energies of Hartree–Fock orbitals from PySCF 2.15.1. Those are in def2-TZVP. The level with the largest share (96%) of the orbital that ωB97X-D3(BJ)'s ion lacks is moved to ωB97M-V's vertical ionisation energy, as is any that lies above that, and the others keep Hartree–Fock's energies, which are often too deep. The rates depend strongly on those levels, so they're rougher than the peak. It's the total over all the ions that a collision gives, but leaves out excitation followed by autoionisation. Orbitals of like energies are listed together. Atoms beyond Ne have that basis uncontracted, and SBKJC core potentials, after Huo and Kim (Chem. Phys. Lett. 319, 576). Ionisation from those cores is left out.", "on_G₀W₀'s_levels": "The same sum, on ωB97X-D3(BJ)'s orbitals in that basis, with their binding energies from PySCF's G₀W₀ (density-fitted, by analytic continuation), and with no level moved. Each estimates a band of the photoelectron spectrum, without spin–orbit coupling, though beyond about 20 eV a real band often breaks up into satellites. Levels that DFT puts deeper than 40 eV only keep DFT's energies, and are marked so. A level's make-up is Löwdin's, in the free atoms' orbitals. Each spin has levels of its own, which only roughly stand for the ion's multiplets.", "dipole_and_polarisability": "ωB97M-V without its VV10 term, in PySCF, with all electrons in x2c-TZVPPall and diffuse functions. The polarisability is the electronic part alone, from the dipole in small static fields."}, "checks_against_measurements": ["On 13 measured peak cross sections of main-group molecules (etchants, CO2 and halides of Si, Ga, Ge and Sn), BEB on Hartree–Fock's levels is off by a mean of 1.54 Å² (20.6%), and it misses the limits that were set beforehand (20% in values, 50% in their differences, and 85% of those with the right sign). Its mean signed error is -9.8%, and its largest is 3.71 Å². Its differences between related molecules are 38% off, and 10 of the 11 that are clearly not zero have the right sign. On those 13, BEB on G₀W₀'s levels is off by 22.7%, and misses the limits too. On 7 more (alcohols, oxides of nitrogen and C2H2), which are too few to judge, the two are off by 12.5% and 20.6%, or 16.1% and 19.5% with a rough value for SiMe4.", "The rates, and the cross sections away from the peak, aren't checked.", "On 240 measured photoelectron bands up to 20 eV, of 50 small closed-shell molecules with no metal (matched in order), G₀W₀ is off by a mean of 0.24 eV (1.6%) and at most 1.0 eV, which passes the limit of 3% that was set beforehand. On 58 measured first bands of closed shells, many with heavy atoms, G₀W₀ is off by a mean of 0.15 eV (1.3%) and at most 0.5 eV, which passes the limit of 3% that was set beforehand. Radicals' aren't checked.", "On 16 measured polarisabilities (of hydrides, halides, three metallocenes and OsO4), ωB97M-V is off by a mean of 0.31 Å³ (3.6%), which passes the limit of 6% that was set beforehand, as do its trends. It had no case like this one, so this counts as unchecked."], "vertical_ionisation_energy_eV": {"ωB97M-V": 5.77, "PBE0-D3(BJ)": 5.99, "r²SCAN-D4": 6.05, "B2GP-PLYP-D3(BJ)": 5.84, "CCSD(T)": 5.91}, "Hartree–Fock_orbitals_[binding_eV,kinetic_eV,electrons]": [[6.2, 18.7, 1, "moved to the ionisation energy"], [9.0, 22.5, 1], [9.5, 25.5, 1], [9.6, 22.2, 1], [9.8, 25.2, 1], [10.3, 19.2, 1], [11.7, 20.0, 1], [14.7, 36.5, 3], [15.1, 35.5, 3], [15.5, 33.1, 2], [17.2, 20.9, 1], [18.0, 18.3, 1], [19.7, 26.1, 2], [20.6, 35.8, 4], [26.4, 40.6, 2], [27.0, 41.1, 2], [32.6, 36.7, 2], [306.1, 435.9, 10]], "BEB_cross_section_Å²": {"8 eV": 0.768, "10 eV": 1.53, "12 eV": 2.83, "15 eV": 4.63, "20 eV": 7.62, "30 eV": 11.8, "50 eV": 14.8, "70 eV": 15.0, "100 eV": 14.2, "200 eV": 10.8, "500 eV": 6.19, "1000 eV": 3.71}, "its_peak": {"eV": 64, "Å²": 15.1}, "BEB_rate_coefficient_for_Maxwellian_electrons_m³_per_s": {"kT = 2 eV": {"value": 2.1e-15, "with_the_methods'_highest_and_lowest_ionisation_energies": [1.8e-15, 2.1e-15]}, "kT = 3 eV": {"value": 8.8e-15, "with_the_methods'_highest_and_lowest_ionisation_energies": [8e-15, 8.8e-15]}, "kT = 5 eV": {"value": 3.5e-14, "with_the_methods'_highest_and_lowest_ionisation_energies": [3.4e-14, 3.5e-14]}, "kT = 10 eV": {"value": 1.3e-13, "with_the_methods'_highest_and_lowest_ionisation_energies": [1.3e-13, 1.3e-13]}}, "on_G₀W₀'s_levels": {"G₀W₀_levels_[binding_eV,kinetic_eV,electrons,make-up]": [[6.0, 19.8, 1, "72% Si 3p, 25% C 2p"], [9.1, 24.5, 1, "60% C 2p, 21% Si 3p"], [9.5, 24.0, 1, "56% C 2p, 24% Si 3p"], [9.5, 26.9, 1, "82% C 2p"], [9.7, 26.8, 1, "81% C 2p"], [10.3, 20.4, 1, "45% C 2p, 41% Si 3s"], [11.1, 21.2, 1, "48% C 2p, 36% Si 3s"], [13.4, 37.2, 4, "78% C 2p"], [13.9, 35.2, 3, "71% C 2p, 25% H 1s"], [14.1, 34.2, 1, "70% C 2p, 24% H 1s"], [15.5, 20.0, 1, "67% C 2p, 23% Si 3s"], [15.9, 18.9, 1, "62% C 2p, 29% Si 3s"], [17.8, 26.5, 2, "57% C 2p, 29% H 1s"], [18.3, 36.5, 4, "48% C 2p, 25% C 2s"], [22.7, 41.4, 3, "55% C 2s, 29% C 2p"], [23.2, 41.7, 1, "54% C 2s, 30% C 2p"], [27.4, 37.0, 2, "61% C 2s, 25% C 2p"], [280.0, 435.4, 10, "99% C 1s", "DFT's"]], "BEB_cross_section_Å²": {"8 eV": 0.608, "10 eV": 1.33, "12 eV": 2.62, "15 eV": 4.68, "20 eV": 8.17, "30 eV": 12.9, "50 eV": 16.1, "70 eV": 16.4, "100 eV": 15.5, "200 eV": 11.8, "500 eV": 6.7, "1000 eV": 4.01}, "its_peak": {"eV": 64, "Å²": 16.4}, "BEB_rate_coefficient_for_Maxwellian_electrons_m³_per_s": {"kT = 2 eV": 1.8e-15, "kT = 3 eV": 8.3e-15, "kT = 5 eV": 3.6e-14, "kT = 10 eV": 1.4e-13}, "agreement": "Its first level, at 6.00 eV, is 4% above ωB97M-V's vertical ionisation energy. Its peak is 9% above that on Hartree–Fock's levels, and its rate at kT = 3 eV is 6% below theirs."}, "in_ωB97M-V": {"dipole_moment_D": 0.98, "mean_polarisability_Å³": 13.8}, "atoms_in_ωB97X-D3(BJ)_Å": "Si 0.000 0.000 0.000; C -2.123 0.552 1.624; C -1.844 1.159 0.351; C -0.604 1.870 0.459; C -0.017 1.423 1.688; C -1.022 0.712 2.430; H -2.999 -0.042 1.845; H -2.538 1.253 -0.472; H -0.217 2.616 -0.217; H 0.938 1.754 2.071; H -0.872 0.271 3.405", "run_times": ["ωB97X-D3(BJ) relaxations of a neutral species, with its vibrations, and its single points in four functionals and with spin–orbit coupling, and its ions at that structure, its Hartree–Fock orbitals and its dipole in small fields, in PySCF (11 atoms): 1,352 s on 4 vCPUs (AMD EPYC).", "ωB97X-D3(BJ) single points of a neutral and its cation, with the neutral's Hartree–Fock orbitals and G0W0 levels, in PySCF (11 atoms): 100 s on 4 vCPUs (AMD EPYC)."]}